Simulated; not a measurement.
{"formula": "CsNb3SBr7", "space_group": "P2_1/c", "property": "band gap", "method": {"name": "HSE06, without phonons or spin–orbit coupling", "program": "dft", "known_error": "In our tests HSE06 closed several narrow gaps, of up to 0.3 eV, and an optical one of 0.75 eV. A zero can also be false where the real crystal has a lower symmetry."}, "notes": ["The calculation keeps the crystal's symmetry, so it could miss a gap that needs orbitals or charges to order, or atoms to pair."], "caution": "The crystal's structure or ground state is in some doubt; see the notes after the results.", "values": {"band_gap_eV": 0.0}, "structure": {"cell": {"a": 9.866, "b": 18.858, "c": 7.082, "beta": 98.31}, "sites": [["Cs", "4e", 0.1124, 0.0918, 0.2719], ["Nb", "4e", 0.168, 0.6677, 0.7827], ["Nb", "4e", 0.4244, 0.6699, 0.037], ["Nb", "4e", 0.4247, 0.6697, 0.635], ["S", "4e", 0.3265, 0.7369, 0.3158], ["Br", "4e", 0.03, 0.7498, 0.5045], ["Br", "4e", 0.0741, 0.0946, 0.766], ["Br", "4e", 0.2331, 0.5756, 0.0499], ["Br", "4e", 0.2361, 0.5742, 0.5463], ["Br", "4e", 0.3553, 0.2497, 0.872], ["Br", "4e", 0.4362, 0.0807, 0.6356], ["Br", "4e", 0.458, 0.0959, 0.1402]], "relaxed_in": "r²SCAN+rVV10", "starting_structure": "a calculated one from the Materials Project"}, "ground_state": {"method": "r²SCAN+rVV10", "program": "dft", "energy_above_hull_meV_per_atom": 0, "band_gap_eV": 0.0, "magnetic_order": "none"}, "notes_on_the_results": {"notes": ["The bands touch, cross or nearly do, so any gap is under 0.05 eV.", "The band edges aren't followed once the gap has closed, so how far the bands overlap or have crossed is unknown.", "The remaining notes are on the crystal's structure and ground state.", "The ground state's bands, in r²SCAN+rVV10, touch or overlap only slightly, and that functional can close a real gap."]}, "run_times": {"this_property": ["HSE06 single point with band energies (48 atoms, 4 k-points, bands at 8 k-points): 73 s on 32 vCPUs (Intel Xeon).", "HSE06 single point (48 atoms, 4 k-points): 47 s on 32 vCPUs (Intel Xeon).", "Together these used 64 vCPU-minutes."]}}